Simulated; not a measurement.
{"formula": "Zr5TaN6", "space_group": "C2/m", "property": "relaxed structure and formation energy", "method": {"name": "r²SCAN", "program": "dft", "known_error": "On compounds other than oxides and halides in our tests, it missed measured formation enthalpies by 0.06 eV per atom and volumes by 1.6% on average. Its competing phases and elements may have used one too. Put on one zero, their energies agreed within 0.13 meV per atom in nine of ten, but about one magnetic run in fifty ended in another state."}, "notes": ["A learned potential took the relaxation's first steps, and DFT finished it. No distortion of lower symmetry was looked for, except any that an order of spins or orbitals brings, so the crystal may be unstable against one.", "The values with spin–orbit coupling rest on a further run, with no atom moved. All the others leave it out.", "The hull is built from a list of measured and predicted phases of these elements, in the same method. Most of those were relaxed by a learned potential and then loosely by DFT, which in a few left the potential's cell as it was.", "In our tests the cohesive energies of 22 transition metals missed by 0.4 eV per atom on average, and a compound carries its elements' errors in proportion.", "The states at the Fermi level are averaged over about 0.1 eV.", "A label such as Zr1 counts that element's sites, in the structure's order.", "The formation energy is relative to ω-Zr (lower in r²SCAN than its usual form), bcc Ta and N₂ molecules.", "Our list of phases has no other structure of this formula, so none was compared."], "structure": {"cell": {"a": 5.569, "b": 9.656, "c": 5.575, "beta": 109.5}, "sites": [["Zr", "2a", 0, 0, 0], ["Zr", "4g", 0, 0.3333, 0], ["Zr", "4h", 0, 0.1659, 0.5], ["Ta", "2d", 0, 0.5, 0.5], ["N", "4i", 0.2548, 0, 0.7477], ["N", "8j", 0.2453, 0.3358, 0.7444]], "relaxed_in": "r²SCAN", "before_relaxation": {"source": "a calculated one from the Alexandria database", "space_group": "C2/m", "cell": {"a": 5.605, "b": 9.726, "c": 5.618, "beta": 109.71}, "sites": [["Zr", "2a", 0, 0, 0], ["Zr", "4g", 0, 0.3321, 0], ["Zr", "4h", 0, 0.1666, 0.5], ["Ta", "2d", 0, 0.5, 0.5], ["N", "4i", 0.2566, 0, 0.7469], ["N", "8j", 0.2442, 0.337, 0.7432]]}}, "values": {"formation_energy_eV_per_atom": -1.782, "energy_above_hull_meV_per_atom": 72, "cohesive_energy_eV_per_atom": 7.21, "band_gap_eV": 0.0, "states_at_fermi_level_per_eV_per_atom": 0.35, "unenhanced_sommerfeld_coefficient_mJ_per_K2_per_mol_of_atoms": 0.83, "density_g_per_cm3": 8.47, "volume_Å3_per_atom": 11.77, "magnetic_order": "none", "formation_energy_with_spin_orbit_eV_per_atom": -1.78, "band_gap_with_spin_orbit_eV": 0.0, "states_at_fermi_level_with_spin_orbit_per_eV_per_atom": 0.35, "dimensions_of_bonding": 3, "is_polar": false, "nearest_neighbours_Å": {"Ta–N": 2.23, "Zr–N": 2.27}, "neighbours": {"Zr1": "6 N (4 at 2.28 and 2 at 2.31 Å), 10 Zr (4 at 3.21 and 6 at 3.22 Å) and 2 Ta at 3.22 Å [ZrN₆ octahedron]", "Zr2": "6 N (2 at 2.27, 2 at 2.28 and 2 at 2.31 Å), 10 Zr at 3.22 Å and 2 Ta at 3.22 Å [ZrN₆ octahedron]", "Zr3": "6 N (4 at 2.27 and 2 at 2.28 Å), 9 Zr (1 at 3.20, 2 at 3.21 and 6 at 3.22 Å) and 3 Ta (2 at 3.21 and 1 at 3.23 Å) [ZrN₆ octahedron]", "Ta": "6 N (4 at 2.23 and 2 at 2.24 Å) and 12 Zr (4 at 3.21, 6 at 3.22 and 2 at 3.23 Å) [TaN₆ octahedron]", "N1": "1 Ta at 2.24 Å and 5 Zr (2 at 2.27, 2 at 2.28 and 1 at 2.31 Å)", "N2": "1 Ta at 2.23 Å and 5 Zr (2 at 2.27, 2 at 2.28 and 1 at 2.31 Å)"}, "lowest_mixture_of_other_formulas": [{"formula": "ZrN", "space_group": "P6_3/mmc", "share_of_atoms": 0.833, "formation_energy_eV_per_atom": -1.953, "structure_is_from": "our own calculations"}, {"formula": "TaN", "space_group": "P-62m", "share_of_atoms": 0.167, "formation_energy_eV_per_atom": -1.359, "structure_is_from": "the Materials Project"}], "energy_above_that_mixture_meV_per_atom": 72}, "notes_on_the_results": {"notes": ["Through their 6 N, Zr1 and Zr2 each share edges with 10 Zr and 2 Ta, and corners with 4 Zr (Zr–N–Zr 178°) and 2 Ta. Through its 6 N, Zr3 shares edges with 9 Zr and 3 Ta, and corners with 6 Zr (Zr–N–Zr 178°). Through its 6 N, Ta shares edges with 12 Zr, and corners with 6 Zr.", "The ZrN in the mixture lies 16 meV per atom below a measured form, which is in space group Fm-3m (COD 1538058).", "No lower state came from starting with parallel spins."]}, "run_times": {"relaxation_and_ground_state": ["The learned potential PET-MAD, first guess at the structure, which DFT may not use (12 atoms): 13 s on 4 vCPUs (AMD EPYC).", "r²SCAN single point, 2 runs (12 atoms): 15 s (252 k-points, light settings) and 19 s (4×4×4 k-mesh, spin-polarised) on 4 vCPUs (AMD EPYC).", "r²SCAN single point, 3 runs (12 atoms): from 10 s (252 k-points, spin-polarised, light settings) to 11 s (600 k-points) on 16 vCPUs (AMD EPYC), summing to 31 s.", "r²SCAN relaxation, 2 runs (12 atoms): 10 s (256 k-points, 5 steps) and 14 s (600 k-points, 4 steps) on 16 vCPUs (AMD EPYC).", "r²SCAN single point with band energies (12 atoms, 288 k-points, bands at 452 k-points): 17 s on 16 vCPUs (AMD EPYC).", "r²SCAN single point with density of states (12 atoms, 135 k-points, 1,080-point k-mesh for the density of states): 11 s on 16 vCPUs (AMD EPYC).", "r²SCAN+SOC single point with density of states (12 atoms, 135 k-points, 1,080-point k-mesh for the density of states): 33 s on 16 vCPUs (AMD EPYC).", "Together these used 34 vCPU-minutes."]}}